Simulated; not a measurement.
{"series": "dissociative adsorption, as the site's atoms change (reaction: AsH₃(g) → AsH₂* + H*; crystal: Si; face: (110); cover of the other sites: H; site: two bonded surface atoms)", "what_changes": "the site's atoms", "about": "These values are gathered from the members' own records, and the series may have further members that aren't given here. A pair of members is compared in the methods that have both. The methods disagree on it if two put it in opposite orders, each by more than any stated margin, and it's otherwise too close to tell if one is within that margin. Signs are counted likewise. A percentage is null where the mean size is within the margin. Agreement between methods doesn't show that they're right.", "quantities": [{"quantity": "the barrier from the lowest earlier minimum on the surface to the saddle, in eV", "methods_and_checks": ["Plane-wave PAW DFT on slabs in the DFT code, with no zero-point terms. A learned potential proposed the structures, r²SCAN+rVV10 converged them, and any other method is a single point on those. This sort of step missed our check against measurements. Against 3 measured activation energies of hydrides' and HCl's sticking on Si(001) and Ge(001), with zero-point terms added and the lowest of our mechanisms for each, r²SCAN+rVV10 was off by 0.33 eV on average (98% of their mean size), and too low in each. On the same structures the error was 0.26 eV (77%) in HSE06-D3(BJ), 0.21 eV (62%) in rev-vdW-DF2, 0.19 eV (57%) in RPBE. An apparent activation energy of sticking is only a rough measure of the saddle's energy from the gas. RPBE has no dispersion term, so can put a state that dispersion binds, as it does a large adsorbed molecule, far too high. The methods' agreement is therefore also counted without it. A value “on a cluster” is a hybrid's on the slab, corrected to the named method on a cluster that is cut from it, and so isn't independent of that hybrid's."], "members": [{"member": "at two bonded surface atoms (bare Ge and bare Ge)", "r²SCAN+rVV10": 0.61, "CCSD(T) on a cluster": 0.78, "HSE06-D3(BJ)": 0.7, "rev-vdW-DF2": 0.64, "RPBE": 0.63, "ωB97M-V on a cluster": 0.93}, {"member": "at two bonded surface atoms (bare Si and bare Ge)", "note": "Its reaction energy is for the product in which AsH₂ goes to the Ge atom and H to the Si atom, and its other values are for a path on which AsH₂ goes to the Si atom and H to the Ge atom.", "r²SCAN+rVV10": 0.55, "CCSD(T) on a cluster": 0.73, "HSE06-D3(BJ)": 0.63, "rev-vdW-DF2": 0.55, "RPBE": 0.54, "ωB97M-V on a cluster": 0.84}, {"member": "at two bonded surface atoms (bare Si and bare Si)", "r²SCAN+rVV10": 0.48, "CCSD(T) on a cluster": 0.64, "HSE06-D3(BJ)": 0.52, "rev-vdW-DF2": 0.46, "RPBE": 0.44, "ωB97M-V on a cluster": 0.72}], "agreement": {"margin": 0.03, "all methods but CCSD(T) on a cluster and RPBE and ωB97M-V on a cluster": {"on_each_member's_sign": {"agree": 3, "disagree": 0}, "on_each_pair's_order": {"agree": 3, "disagree": 0}}, "all methods": {"on_each_member's_sign": {"agree": 3, "disagree": 0}, "on_each_pair's_order": {"agree": 3, "disagree": 0}}, "HSE06-D3(BJ) against r²SCAN+rVV10": {"on_each_member's_sign": {"agree": 3, "disagree": 0}, "on_each_pair's_order": {"agree": 3, "disagree": 0}, "mean_difference": 0.07, "mean_absolute_difference_as_percent_of_the_mean_size": 12.8, "mean_absolute_difference_in_changes_between_members_as_percent_of_their_mean_size": 38.5}, "rev-vdW-DF2 against r²SCAN+rVV10": {"on_each_member's_sign": {"agree": 3, "disagree": 0}, "on_each_pair's_order": {"agree": 3, "disagree": 0}, "mean_difference": 0.00333, "mean_absolute_difference_as_percent_of_the_mean_size": 3.0, "mean_absolute_difference_in_changes_between_members_as_percent_of_their_mean_size": 38.5}, "CCSD(T) on a cluster against r²SCAN+rVV10": {"on_each_member's_sign": {"agree": 3, "disagree": 0}, "on_each_pair's_order": {"agree": 3, "disagree": 0}, "mean_difference": 0.17, "mean_absolute_difference_as_percent_of_the_mean_size": 31.1, "mean_absolute_difference_in_changes_between_members_as_percent_of_their_mean_size": 15.4}, "RPBE against r²SCAN+rVV10": {"on_each_member's_sign": {"agree": 3, "disagree": 0}, "on_each_pair's_order": {"agree": 3, "disagree": 0}, "mean_difference": -0.01, "mean_absolute_difference_as_percent_of_the_mean_size": 4.3, "mean_absolute_difference_in_changes_between_members_as_percent_of_their_mean_size": 46.2}, "ωB97M-V on a cluster against r²SCAN+rVV10": {"on_each_member's_sign": {"agree": 3, "disagree": 0}, "on_each_pair's_order": {"agree": 3, "disagree": 0}, "mean_difference": 0.283, "mean_absolute_difference_as_percent_of_the_mean_size": 51.8, "mean_absolute_difference_in_changes_between_members_as_percent_of_their_mean_size": 61.5}}}, {"quantity": "the largest rise on the whole way from the reactants to the products, any desorption included, in eV", "methods_and_checks": ["Plane-wave PAW DFT on slabs in the DFT code, with no zero-point terms. A learned potential proposed the structures, r²SCAN+rVV10 converged them, and any other method is a single point on those. This sort of step missed our check against measurements. Against 3 measured activation energies of hydrides' and HCl's sticking on Si(001) and Ge(001), with zero-point terms added and the lowest of our mechanisms for each, r²SCAN+rVV10 was off by 0.33 eV on average (98% of their mean size), and too low in each. On the same structures the error was 0.26 eV (77%) in HSE06-D3(BJ), 0.21 eV (62%) in rev-vdW-DF2, 0.19 eV (57%) in RPBE. An apparent activation energy of sticking is only a rough measure of the saddle's energy from the gas. RPBE has no dispersion term, so can put a state that dispersion binds, as it does a large adsorbed molecule, far too high. The methods' agreement is therefore also counted without it. A value “on a cluster” is a hybrid's on the slab, corrected to the named method on a cluster that is cut from it, and so isn't independent of that hybrid's."], "members": [{"member": "at two bonded surface atoms (bare Ge and bare Ge)", "r²SCAN+rVV10": 0.61, "CCSD(T) on a cluster": 0.78, "HSE06-D3(BJ)": 0.7, "rev-vdW-DF2": 0.64, "RPBE": 0.63, "ωB97M-V on a cluster": 0.93}, {"member": "at two bonded surface atoms (bare Si and bare Ge)", "note": "Its reaction energy is for the product in which AsH₂ goes to the Ge atom and H to the Si atom, and its other values are for a path on which AsH₂ goes to the Si atom and H to the Ge atom.", "r²SCAN+rVV10": 0.55, "CCSD(T) on a cluster": 0.73, "HSE06-D3(BJ)": 0.63, "rev-vdW-DF2": 0.55, "RPBE": 0.54, "ωB97M-V on a cluster": 0.84}, {"member": "at two bonded surface atoms (bare Si and bare Si)", "r²SCAN+rVV10": 0.48, "CCSD(T) on a cluster": 0.64, "HSE06-D3(BJ)": 0.52, "rev-vdW-DF2": 0.46, "RPBE": 0.44, "ωB97M-V on a cluster": 0.72}], "agreement": {"margin": 0.03, "all methods but CCSD(T) on a cluster and RPBE and ωB97M-V on a cluster": {"on_each_member's_sign": {"agree": 3, "disagree": 0}, "on_each_pair's_order": {"agree": 3, "disagree": 0}}, "all methods": {"on_each_member's_sign": {"agree": 3, "disagree": 0}, "on_each_pair's_order": {"agree": 3, "disagree": 0}}, "HSE06-D3(BJ) against r²SCAN+rVV10": {"on_each_member's_sign": {"agree": 3, "disagree": 0}, "on_each_pair's_order": {"agree": 3, "disagree": 0}, "mean_difference": 0.07, "mean_absolute_difference_as_percent_of_the_mean_size": 12.8, "mean_absolute_difference_in_changes_between_members_as_percent_of_their_mean_size": 38.5}, "rev-vdW-DF2 against r²SCAN+rVV10": {"on_each_member's_sign": {"agree": 3, "disagree": 0}, "on_each_pair's_order": {"agree": 3, "disagree": 0}, "mean_difference": 0.00333, "mean_absolute_difference_as_percent_of_the_mean_size": 3.0, "mean_absolute_difference_in_changes_between_members_as_percent_of_their_mean_size": 38.5}, "CCSD(T) on a cluster against r²SCAN+rVV10": {"on_each_member's_sign": {"agree": 3, "disagree": 0}, "on_each_pair's_order": {"agree": 3, "disagree": 0}, "mean_difference": 0.17, "mean_absolute_difference_as_percent_of_the_mean_size": 31.1, "mean_absolute_difference_in_changes_between_members_as_percent_of_their_mean_size": 15.4}, "RPBE against r²SCAN+rVV10": {"on_each_member's_sign": {"agree": 3, "disagree": 0}, "on_each_pair's_order": {"agree": 3, "disagree": 0}, "mean_difference": -0.01, "mean_absolute_difference_as_percent_of_the_mean_size": 4.3, "mean_absolute_difference_in_changes_between_members_as_percent_of_their_mean_size": 46.2}, "ωB97M-V on a cluster against r²SCAN+rVV10": {"on_each_member's_sign": {"agree": 3, "disagree": 0}, "on_each_pair's_order": {"agree": 3, "disagree": 0}, "mean_difference": 0.283, "mean_absolute_difference_as_percent_of_the_mean_size": 51.8, "mean_absolute_difference_in_changes_between_members_as_percent_of_their_mean_size": 61.5}}}, {"quantity": "the saddle's energy from the gas, in eV", "methods_and_checks": ["Plane-wave PAW DFT on slabs in the DFT code, with no zero-point terms. A learned potential proposed the structures, r²SCAN+rVV10 converged them, and any other method is a single point on those. This sort of step missed our check against measurements. Against 3 measured activation energies of hydrides' and HCl's sticking on Si(001) and Ge(001), with zero-point terms added and the lowest of our mechanisms for each, r²SCAN+rVV10 was off by 0.33 eV on average (98% of their mean size), and too low in each. On the same structures the error was 0.26 eV (77%) in HSE06-D3(BJ), 0.21 eV (62%) in rev-vdW-DF2, 0.19 eV (57%) in RPBE. An apparent activation energy of sticking is only a rough measure of the saddle's energy from the gas. RPBE has no dispersion term, so can put a state that dispersion binds, as it does a large adsorbed molecule, far too high. The methods' agreement is therefore also counted without it. A value “on a cluster” is a hybrid's on the slab, corrected to the named method on a cluster that is cut from it, and so isn't independent of that hybrid's."], "members": [{"member": "at two bonded surface atoms (bare Ge and bare Ge)", "r²SCAN+rVV10": -0.07, "CCSD(T) on a cluster": 0.05, "HSE06-D3(BJ)": -0.15, "rev-vdW-DF2": 0.1, "RPBE": 0.62, "ωB97M-V on a cluster": 0.17}, {"member": "at two bonded surface atoms (bare Si and bare Ge)", "note": "Its reaction energy is for the product in which AsH₂ goes to the Ge atom and H to the Si atom, and its other values are for a path on which AsH₂ goes to the Si atom and H to the Ge atom.", "r²SCAN+rVV10": -0.26, "CCSD(T) on a cluster": -0.1, "HSE06-D3(BJ)": -0.35, "rev-vdW-DF2": -0.09, "RPBE": 0.41, "ωB97M-V on a cluster": -0.03}, {"member": "at two bonded surface atoms (bare Si and bare Si)", "r²SCAN+rVV10": -0.35, "CCSD(T) on a cluster": -0.2, "HSE06-D3(BJ)": -0.49, "rev-vdW-DF2": -0.23, "RPBE": 0.25, "ωB97M-V on a cluster": -0.16}], "agreement": {"margin": 0.03, "all methods but CCSD(T) on a cluster and RPBE and ωB97M-V on a cluster": {"on_each_member's_sign": {"agree": 2, "disagree": 1}, "on_each_pair's_order": {"agree": 3, "disagree": 0}}, "all methods": {"on_each_member's_sign": {"agree": 0, "disagree": 3}, "on_each_pair's_order": {"agree": 3, "disagree": 0}}, "HSE06-D3(BJ) against r²SCAN+rVV10": {"on_each_member's_sign": {"agree": 3, "disagree": 0}, "on_each_pair's_order": {"agree": 3, "disagree": 0}, "mean_difference": -0.103, "mean_absolute_difference_as_percent_of_the_mean_size": 45.6, "mean_absolute_difference_in_changes_between_members_as_percent_of_their_mean_size": 21.4}, "rev-vdW-DF2 against r²SCAN+rVV10": {"on_each_member's_sign": {"agree": 2, "disagree": 1}, "on_each_pair's_order": {"agree": 3, "disagree": 0}, "mean_difference": 0.153, "mean_absolute_difference_as_percent_of_the_mean_size": 67.6, "mean_absolute_difference_in_changes_between_members_as_percent_of_their_mean_size": 17.9}, "CCSD(T) on a cluster against r²SCAN+rVV10": {"on_each_member's_sign": {"agree": 2, "disagree": 1}, "on_each_pair's_order": {"agree": 3, "disagree": 0}, "mean_difference": 0.143, "mean_absolute_difference_as_percent_of_the_mean_size": 63.2, "mean_absolute_difference_in_changes_between_members_as_percent_of_their_mean_size": 14.3}, "RPBE against r²SCAN+rVV10": {"on_each_member's_sign": {"agree": 0, "disagree": 3}, "on_each_pair's_order": {"agree": 3, "disagree": 0}, "mean_difference": 0.653, "mean_absolute_difference_as_percent_of_the_mean_size": 288.2, "mean_absolute_difference_in_changes_between_members_as_percent_of_their_mean_size": 32.1}, "ωB97M-V on a cluster against r²SCAN+rVV10": {"on_each_member's_sign": {"agree": 1, "disagree": 1, "too_close_to_tell": 1}, "on_each_pair's_order": {"agree": 3, "disagree": 0}, "mean_difference": 0.22, "mean_absolute_difference_as_percent_of_the_mean_size": 97.1, "mean_absolute_difference_in_changes_between_members_as_percent_of_their_mean_size": 17.9}}}, {"quantity": "the adsorption energy, in eV", "methods_and_checks": ["Plane-wave PAW DFT on slabs in the DFT code, with no zero-point terms. A learned potential proposed the structures, r²SCAN+rVV10 converged them, and any other method is a single point on those. This sort of step missed our check against measurements. Against 3 measured activation energies of hydrides' and HCl's sticking on Si(001) and Ge(001), with zero-point terms added and the lowest of our mechanisms for each, r²SCAN+rVV10 was off by 0.33 eV on average (98% of their mean size), and too low in each. On the same structures the error was 0.26 eV (77%) in HSE06-D3(BJ), 0.21 eV (62%) in rev-vdW-DF2, 0.19 eV (57%) in RPBE. An apparent activation energy of sticking is only a rough measure of the saddle's energy from the gas. RPBE has no dispersion term, so can put a state that dispersion binds, as it does a large adsorbed molecule, far too high. The methods' agreement is therefore also counted without it. A value “on a cluster” is a hybrid's on the slab, corrected to the named method on a cluster that is cut from it, and so isn't independent of that hybrid's."], "members": [{"member": "at two bonded surface atoms (bare Ge and bare Ge)", "r²SCAN+rVV10": -0.68, "CCSD(T) on a cluster": -0.73, "HSE06-D3(BJ)": -0.86, "rev-vdW-DF2": -0.54, "RPBE": -0.02, "ωB97M-V on a cluster": -0.76}, {"member": "at two bonded surface atoms (bare Si and bare Ge)", "note": "Its reaction energy is for the product in which AsH₂ goes to the Ge atom and H to the Si atom, and its other values are for a path on which AsH₂ goes to the Si atom and H to the Ge atom.", "r²SCAN+rVV10": -0.8, "CCSD(T) on a cluster": -0.83, "HSE06-D3(BJ)": -0.98, "rev-vdW-DF2": -0.65, "RPBE": -0.13, "ωB97M-V on a cluster": -0.87}, {"member": "at two bonded surface atoms (bare Si and bare Si)", "r²SCAN+rVV10": -0.83, "CCSD(T) on a cluster": -0.83, "HSE06-D3(BJ)": -1.01, "rev-vdW-DF2": -0.68, "RPBE": -0.19, "ωB97M-V on a cluster": -0.88}], "agreement": {"margin": 0.03, "all methods but CCSD(T) on a cluster and RPBE and ωB97M-V on a cluster": {"on_each_member's_sign": {"agree": 3, "disagree": 0}, "on_each_pair's_order": {"agree": 2, "disagree": 0, "too_close_to_tell": 1}}, "all methods": {"on_each_member's_sign": {"agree": 2, "disagree": 0, "too_close_to_tell": 1}, "on_each_pair's_order": {"agree": 2, "disagree": 0, "too_close_to_tell": 1}}, "HSE06-D3(BJ) against r²SCAN+rVV10": {"on_each_member's_sign": {"agree": 3, "disagree": 0}, "on_each_pair's_order": {"agree": 2, "disagree": 0, "too_close_to_tell": 1}, "mean_difference": -0.18, "mean_absolute_difference_as_percent_of_the_mean_size": 23.4, "mean_absolute_difference_in_changes_between_members_as_percent_of_their_mean_size": 0.0}, "rev-vdW-DF2 against r²SCAN+rVV10": {"on_each_member's_sign": {"agree": 3, "disagree": 0}, "on_each_pair's_order": {"agree": 2, "disagree": 0, "too_close_to_tell": 1}, "mean_difference": 0.147, "mean_absolute_difference_as_percent_of_the_mean_size": 19.0, "mean_absolute_difference_in_changes_between_members_as_percent_of_their_mean_size": 6.7}, "CCSD(T) on a cluster against r²SCAN+rVV10": {"on_each_member's_sign": {"agree": 3, "disagree": 0}, "on_each_pair's_order": {"agree": 2, "disagree": 0, "too_close_to_tell": 1}, "mean_difference": -0.0267, "mean_absolute_difference_as_percent_of_the_mean_size": 3.5, "mean_absolute_difference_in_changes_between_members_as_percent_of_their_mean_size": 33.3}, "RPBE against r²SCAN+rVV10": {"on_each_member's_sign": {"agree": 2, "disagree": 0, "too_close_to_tell": 1}, "on_each_pair's_order": {"agree": 2, "disagree": 0, "too_close_to_tell": 1}, "mean_difference": 0.657, "mean_absolute_difference_as_percent_of_the_mean_size": 85.3, "mean_absolute_difference_in_changes_between_members_as_percent_of_their_mean_size": 20.0}, "ωB97M-V on a cluster against r²SCAN+rVV10": {"on_each_member's_sign": {"agree": 3, "disagree": 0}, "on_each_pair's_order": {"agree": 2, "disagree": 0, "too_close_to_tell": 1}, "mean_difference": -0.0667, "mean_absolute_difference_as_percent_of_the_mean_size": 8.7, "mean_absolute_difference_in_changes_between_members_as_percent_of_their_mean_size": 20.0}}}, {"quantity": "the reaction energy, in eV", "methods_and_checks": ["Plane-wave PAW DFT on slabs in the DFT code, with no zero-point terms. A learned potential proposed the structures, r²SCAN+rVV10 converged them, and any other method is a single point on those. This sort of step missed our check against measurements. Against 3 measured activation energies of hydrides' and HCl's sticking on Si(001) and Ge(001), with zero-point terms added and the lowest of our mechanisms for each, r²SCAN+rVV10 was off by 0.33 eV on average (98% of their mean size), and too low in each. On the same structures the error was 0.26 eV (77%) in HSE06-D3(BJ), 0.21 eV (62%) in rev-vdW-DF2, 0.19 eV (57%) in RPBE. An apparent activation energy of sticking is only a rough measure of the saddle's energy from the gas. RPBE has no dispersion term, so can put a state that dispersion binds, as it does a large adsorbed molecule, far too high. The methods' agreement is therefore also counted without it. A value “on a cluster” is a hybrid's on the slab, corrected to the named method on a cluster that is cut from it, and so isn't independent of that hybrid's."], "members": [{"member": "at two bonded surface atoms (bare Ge and bare Ge)", "r²SCAN+rVV10": -1.98, "HSE06-D3(BJ)": -2.11, "rev-vdW-DF2": -1.66, "RPBE": -1.15}, {"member": "at two bonded surface atoms (bare Si and bare Ge)", "note": "Its reaction energy is for the product in which AsH₂ goes to the Ge atom and H to the Si atom, and its other values are for a path on which AsH₂ goes to the Si atom and H to the Ge atom.", "r²SCAN+rVV10": -2.3, "HSE06-D3(BJ)": -2.42, "rev-vdW-DF2": -2.02, "RPBE": -1.52}, {"member": "at two bonded surface atoms (bare Si and bare Si)", "r²SCAN+rVV10": -2.64, "HSE06-D3(BJ)": -2.73, "rev-vdW-DF2": -2.4, "RPBE": -1.91}], "agreement": {"margin": 0.03, "all methods but RPBE": {"on_each_member's_sign": {"agree": 3, "disagree": 0}, "on_each_pair's_order": {"agree": 3, "disagree": 0}}, "all methods": {"on_each_member's_sign": {"agree": 3, "disagree": 0}, "on_each_pair's_order": {"agree": 3, "disagree": 0}}, "HSE06-D3(BJ) against r²SCAN+rVV10": {"on_each_member's_sign": {"agree": 3, "disagree": 0}, "on_each_pair's_order": {"agree": 3, "disagree": 0}, "mean_difference": -0.113, "mean_absolute_difference_as_percent_of_the_mean_size": 4.9, "mean_absolute_difference_in_changes_between_members_as_percent_of_their_mean_size": 6.1}, "rev-vdW-DF2 against r²SCAN+rVV10": {"on_each_member's_sign": {"agree": 3, "disagree": 0}, "on_each_pair's_order": {"agree": 3, "disagree": 0}, "mean_difference": 0.28, "mean_absolute_difference_as_percent_of_the_mean_size": 12.1, "mean_absolute_difference_in_changes_between_members_as_percent_of_their_mean_size": 12.1}, "RPBE against r²SCAN+rVV10": {"on_each_member's_sign": {"agree": 3, "disagree": 0}, "on_each_pair's_order": {"agree": 3, "disagree": 0}, "mean_difference": 0.78, "mean_absolute_difference_as_percent_of_the_mean_size": 33.8, "mean_absolute_difference_in_changes_between_members_as_percent_of_their_mean_size": 15.2}}}]}